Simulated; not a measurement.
{"formula": "MnO2", "space_group": "C2/m", "property": "magnetic ground state among collinear orders", "method": {"name": "r²SCAN+U (U = 1.7 eV on Mn)", "program": "dft", "known_error": "On oxides and halides with a U in our tests, it told rightly whether a magnet has a net moment or is an antiferromagnet in 158 of 184, missed measured ordered moments by 0.3 μB on average, and gave an order to 10 of 11 that really have none. Its competing phases and elements may have used one too. Put on one zero, their energies agreed within 0.13 meV per atom in nine of ten, but about one magnetic run in fifty ended in another state."}, "notes": ["The moments are spins alone, and a site's is that within a sphere whose radius is about 0.4 of its atom's shortest bond.", "A label such as Mn1 counts that element's sites, in the structure's order.", "In our tests on oxides, the gap in r²SCAN with a U missed measured ones by 0.5 eV on average, and was about as often too wide as too narrow."], "caution": "Some of these results are doubtful; see the notes after them.", "values": {"magnetic_order": "ferrimagnetic", "kind_of_order_is_decided_in_this_method": true, "net_moment_μB_per_formula_unit": 1.0, "magnetisation_T": 0.4, "site_moments_μB": {"Mn1": -2.52, "Mn2": 2.6, "O1": 0.04, "O2": -0.07}, "list_of_orders": [{"order": "the ground state's order (spins opposed in none of the Mn1–Mn1 pairs at 2.87 Å, none of the Mn2–Mn2 pairs at 2.88 Å, all of the Mn1–Mn2 pairs at 3.43 Å and all at 4.94 Å)", "energy_meV_per_magnetic_atom": -21}, {"order": "spins opposed in none of the Mn1–Mn1 pairs at 2.87 Å, none of the Mn2–Mn2 pairs at 2.88 Å, half of the Mn1–Mn2 pairs at 3.43 Å and all at 4.94 Å", "energy_meV_per_magnetic_atom": -19.1}, {"order": "spins opposed in none of the Mn1–Mn1 pairs at 2.87 Å, half of the Mn2–Mn2 pairs at 2.88 Å, all of the Mn1–Mn2 pairs at 3.43 Å and none at 4.94 Å", "energy_meV_per_magnetic_atom": -15.2}, {"order": "spins opposed in all of the Mn1–Mn1 pairs at 2.87 Å, 3/4 of the Mn2–Mn2 pairs at 2.88 Å, half of the Mn1–Mn2 pairs at 3.43 Å and all at 4.94 Å", "energy_meV_per_magnetic_atom": -5.7}, {"order": "parallel spins", "energy_meV_per_magnetic_atom": 0}]}, "structure": {"cell": {"a": 13.619, "b": 2.87, "c": 4.467, "beta": 92.57}, "sites": [["Mn", "2a", 0, 0, 0], ["Mn", "4i", 0.3412, 0, 0.4788], ["O", "4i", 0.0994, 0, 0.3104], ["O", "4i", 0.2281, 0, 0.7148], ["O", "4i", 0.4378, 0, 0.1873]], "relaxed_in": "r²SCAN+U (U = 1.7 eV on Mn)", "starting_structure": "a calculated one from the Materials Project"}, "ground_state": {"method": "r²SCAN+U", "program": "dft", "energy_above_hull_meV_per_atom": 0}, "notes_on_the_results": {"notes": ["By their coarse meshes of k-points, the list's energies can be several meV off.", "Spins are parallel out to 2.88 Å, and opposed in all of the Mn1–Mn2 pairs at 3.42 Å and in none of the Mn2–Mn2 pairs at 4.32 Å.", "This is the lowest state found from 14 collinear starts. The list's distances and energies, per Mn, are from rougher runs with fewer k-points, on the structure relaxed from parallel spins. With the two compared states relaxed and with the full k-points, this state lies 26 meV per Mn below parallel spins. The list leaves out further states, from −11.8 up."]}}